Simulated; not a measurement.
{"formula": "NaFeI4", "space_group": "I-4", "property": "magnetic ground state among collinear orders", "method": {"name": "r²SCAN+U+rVV10 (U = 2.5 eV on Fe)", "program": "dft", "known_error": "On oxides and halides with a U in our tests, it told rightly whether a magnet has a net moment or is an antiferromagnet in 158 of 184, missed measured ordered moments by 0.3 μB on average, and gave an order to 10 of 11 that really have none. Its competing phases and elements may have used any of our builds. Put on one zero, their energies agreed within 0.13 meV per atom in nine of ten, but about one magnetic run in fifty ended in another state."}, "notes": ["The moments are spins alone, and a site's is that within a sphere whose radius is about 0.4 of its atom's shortest bond.", "The values with spin–orbit coupling rest on a further run, with no atom moved and the spins started along c. All the others leave it out.", "In our tests on five chlorides and bromides, the gap in r²SCAN with a U was up to 1.5 eV too narrow.", "With spin–orbit coupling a gap in r²SCAN+U+rVV10 is usually too narrow, so it needn't be nearer the real one than the gap without."], "caution": "Some of these results are doubtful; see the notes after them.", "structure": {"cell": {"a": 6.667, "c": 11.467}, "sites": [["Na", "2a", 0, 0, 0], ["Fe", "2c", 0, 0.5, 0.25], ["I", "8g", 0.1955, 0.2414, 0.3706]], "relaxed_in": "r²SCAN+U+rVV10 (U = 2.5 eV on Fe)", "starting_structure": "a calculated one, made by putting other elements into a structure from the Materials Project or the Crystallography Open Database and relaxing it with the learned potential PET-OMat"}, "values": {"magnetic_order": "antiferromagnetic", "kind_of_order_is_decided_in_this_method": true, "net_moment_μB_per_formula_unit": 0.0, "site_moments_μB": {"Fe": [3.84, -3.84], "I": [0.12, -0.12]}, "with_spin_orbit": {"sizes_of_spin_moments_μB": {"Fe": 3.82}}, "without_it_on_the_same_k_points": {"sizes_of_spin_moments_μB": {"Fe": 3.84}}, "list_of_orders": [{"order": "the ground state's order (spins opposed in none of the Fe–Fe pairs at 6.69 Å and all at 7.41 Å)", "energy_meV_per_magnetic_atom": -7.8}, {"order": "spins opposed in all of the Fe–Fe pairs at 6.69 Å and half at 7.41 Å", "energy_meV_per_magnetic_atom": -7.6}, {"order": "spins opposed in half of the Fe–Fe pairs at 6.69 Å and half at 7.41 Å", "energy_meV_per_magnetic_atom": -6.2}, {"order": "parallel spins", "energy_meV_per_magnetic_atom": 0}]}, "ground_state": {"method": "r²SCAN+U+rVV10", "program": "dft", "energy_above_hull_meV_per_atom": 102}, "notes_on_the_results": {"notes": ["By their coarse meshes of k-points, the list's energies can be several meV off.", "Another structure of this formula, one built by analogy with a form of NaFeBr₄, in space group Pnma, lies 36 meV per atom below the crystal.", "Spins are parallel out to 6.67 Å, and opposed in all of the Fe–Fe pairs at 7.42 Å and in none at 9.43 Å. The spins form alternating (001) layers, 5.7 Å apart. With its spins parallel, the net moment is 5.00 μB per formula unit, which counts the spin outside the spheres too.", "This is the lowest state found from five collinear starts. The list's distances and energies, per Fe, are from rougher runs with fewer k-points, on the structure relaxed from parallel spins. With the two compared states relaxed and with the full k-points, this state lies 7.7 meV per Fe below parallel spins. The list leaves out the state without moments, which lies at +3512."]}}